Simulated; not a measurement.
{"molecule": "InH2(NH2)", "what": "The cross section and rate for the ionisation of amidodihydridoindium by electrons, with its polarisability, in the gas", "formula": "H4InN", "ligands": {"NH2": "amido"}, "about": "Each species is calculated as one molecule in vacuum, in its lowest form found. Molecules are chosen to fill series, and some have never been made.", "series": ["The ions of MH2(NH2), in the gas", "The ions of In(NH2)X2, in the gas", "The ions of InH2X, in the gas", "The ions of InHₙ(NH2), in the gas", "The ions of InH₃₋ₙ(NH2)ₙ, in the gas"], "method": {"structure": "The lowest form found of the neutral, a singlet, from starts that the learned potential OrbMol-v2 proposed. It was relaxed in ωB97X-D3(BJ), in PySCF.", "cross_section": "The binary-encounter-Bethe (BEB) model of Kim and Rudd (Phys. Rev. A 50, 3954), a formula with no fitted constant, on the binding and kinetic energies of Hartree–Fock orbitals from PySCF 2.15.1. Those are in def2-TZVP. The level with the largest share (100%) of the orbital that ωB97X-D3(BJ)'s ion lacks is moved to ωB97M-V's vertical ionisation energy, as is any that lies above that, and the others keep Hartree–Fock's energies, which are often too deep. The rates depend strongly on those levels, so they're rougher than the peak. It's the total over all the ions that a collision gives, but leaves out excitation followed by autoionisation. Orbitals of like energies are listed together. Atoms beyond Ne have that basis uncontracted, and SBKJC core potentials, after Huo and Kim (Chem. Phys. Lett. 319, 576). Ionisation from those cores is left out.", "on_G₀W₀'s_levels": "The same sum, on ωB97X-D3(BJ)'s orbitals in that basis, with their binding energies from PySCF's G₀W₀ (density-fitted, by analytic continuation), and with no level moved. Each estimates a band of the photoelectron spectrum, without spin–orbit coupling, though beyond about 20 eV a real band often breaks up into satellites. Levels that DFT puts deeper than 40 eV only keep DFT's energies, and are marked so. A level's make-up is Löwdin's, in the free atoms' orbitals.", "dipole_and_polarisability": "ωB97M-V without its VV10 term, in PySCF, with all electrons in x2c-TZVPPall and diffuse functions. The polarisability is the electronic part alone, from the dipole in small static fields."}, "checks_against_measurements": ["On 13 measured peak cross sections of main-group molecules (etchants, CO2 and halides of Si, Ga, Ge and Sn), BEB on Hartree–Fock's levels is off by a mean of 1.54 Å² (20.6%), and it misses the limits that were set beforehand (20% in values, 50% in their differences, and 85% of those with the right sign). Its mean signed error is -9.8%, and its largest is 3.71 Å². Its differences between related molecules are 38% off, and 10 of the 11 that are clearly not zero have the right sign. On those 13, BEB on G₀W₀'s levels is off by 22.7%, and misses the limits too. On 7 more (alcohols, oxides of nitrogen and C2H2), which are too few to judge, the two are off by 12.5% and 20.6%, or 16.1% and 19.5% with a rough value for SiMe4.", "The rates, and the cross sections away from the peak, aren't checked.", "On 240 measured photoelectron bands up to 20 eV, of 50 small closed-shell molecules with no metal (matched in order), G₀W₀ is off by a mean of 0.24 eV (1.6%) and at most 1.0 eV, which passes the limit of 3% that was set beforehand. On 58 measured first bands of closed shells, many with heavy atoms, G₀W₀ is off by a mean of 0.15 eV (1.3%) and at most 0.5 eV, which passes the limit of 3% that was set beforehand. Radicals' aren't checked.", "On 16 measured polarisabilities (of hydrides, halides, three metallocenes and OsO4), ωB97M-V is off by a mean of 0.31 Å³ (3.6%), which passes the limit of 6% that was set beforehand, as do its trends. It had no case like this one, so this counts as unchecked."], "vertical_ionisation_energy_eV": {"ωB97M-V": 9.25, "PBE0-D3(BJ)": 9.14, "r²SCAN-D4": 9.13, "B2GP-PLYP-D3(BJ)": 9.2, "CCSD(T)": 9.28}, "Hartree–Fock_orbitals_[binding_eV,kinetic_eV,electrons]": [[10.2, 38.8, 2, "moved to the ionisation energy"], [11.2, 18.7, 2], [12.2, 32.8, 2], [15.6, 26.5, 2], [16.9, 35.3, 2], [27.2, 107.8, 2], [27.7, 121.5, 8], [30.0, 61.6, 2], [97.1, 89.6, 6], [144.4, 59.7, 2], [422.2, 601.9, 2]], "BEB_cross_section_Å²": {"10 eV": 0.105, "12 eV": 0.507, "15 eV": 1.52, "20 eV": 3.17, "30 eV": 5.29, "50 eV": 7.18, "70 eV": 7.6, "100 eV": 7.44, "200 eV": 6.08, "500 eV": 3.72, "1000 eV": 2.31}, "its_peak": {"eV": 75, "Å²": 7.61}, "BEB_rate_coefficient_for_Maxwellian_electrons_m³_per_s": {"kT = 2 eV": {"value": 2.7e-16, "with_the_methods'_highest_and_lowest_ionisation_energies": [2.7e-16, 2.8e-16]}, "kT = 3 eV": {"value": 2e-15, "with_the_methods'_highest_and_lowest_ionisation_energies": [2e-15, 2.1e-15]}, "kT = 5 eV": {"value": 1.2e-14, "with_the_methods'_highest_and_lowest_ionisation_energies": [1.2e-14, 1.2e-14]}, "kT = 10 eV": {"value": 5.6e-14, "with_the_methods'_highest_and_lowest_ionisation_energies": [5.6e-14, 5.7e-14]}}, "on_G₀W₀'s_levels": {"G₀W₀_levels_[binding_eV,kinetic_eV,electrons,make-up]": [[9.3, 39.6, 2, "91% N 2p"], [10.8, 19.7, 2, "68% H 1s, 27% In 5p"], [11.6, 36.5, 2, "42% N 2p, 31% H 1s"], [14.8, 25.5, 2, "41% In 5s, 30% N 2p"], [16.0, 36.2, 2, "64% N 2p, 33% H 1s"], [24.1, 113.2, 4, "89% In 4d"], [24.5, 120.4, 6, "99% In 4d"], [26.1, 60.1, 2, "54% N 2s, 23% H 1s"], [84.9, 89.9, 6, "100% In 4p", "DFT's"], [128.1, 60.5, 2, "99% In 4s", "DFT's"], [391.1, 601.4, 2, "100% N 1s", "DFT's"]], "BEB_cross_section_Å²": {"10 eV": 0.0882, "12 eV": 0.568, "15 eV": 1.63, "20 eV": 3.4, "30 eV": 5.74, "50 eV": 7.76, "70 eV": 8.21, "100 eV": 8.04, "200 eV": 6.57, "500 eV": 4.03, "1000 eV": 2.5}, "its_peak": {"eV": 75, "Å²": 8.22}, "BEB_rate_coefficient_for_Maxwellian_electrons_m³_per_s": {"kT = 2 eV": 2.9e-16, "kT = 3 eV": 2.1e-15, "kT = 5 eV": 1.3e-14, "kT = 10 eV": 6e-14}, "agreement": "Its first level, at 9.34 eV, is 1% above ωB97M-V's vertical ionisation energy. Its peak is 8% above that on Hartree–Fock's levels, and its rate at kT = 3 eV is 7% above theirs."}, "in_ωB97M-V": {"dipole_moment_D": 0.28, "mean_polarisability_Å³": 7.27}, "atoms_in_ωB97X-D3(BJ)_Å": "In 0.000 0.000 0.000; H 0.059 -1.485 -0.845; H 1.162 1.252 0.065; N -1.663 0.312 1.076; H -1.841 1.141 1.619; H -2.436 -0.330 1.126", "run_times": ["ωB97X-D3(BJ) relaxations of a neutral species, with its vibrations, and its single points in four functionals and with spin–orbit coupling, and its ions at that structure, its Hartree–Fock orbitals and its dipole in small fields, in PySCF (6 atoms): 115 s on 4 vCPUs (AMD EPYC).", "ωB97X-D3(BJ) single points of a neutral and its cation, with the neutral's Hartree–Fock orbitals and G0W0 levels, in PySCF (6 atoms): 17 s on 4 vCPUs (Intel Xeon)."]}